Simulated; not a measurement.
{"formula": "YSiO", "space_group": "R-3m", "property": "refractive index and optical absorption", "method": {"name": "r²SCAN by independent particles, moved to HSE06's gap, without excitons, local fields, phonons or spin–orbit coupling", "program": "dft", "known_error": "In our tests on 54 crystals with direct gaps over 1.2 eV, it missed the refractive index measured below the gap by 3% on average, while Abbe numbers were about a quarter too high, and absorption near the edge was often only half the measured."}, "notes": ["The onsets share the error of HSE06's gap. In our tests on 150 semiconductors to which it gave 1 to 4 eV, HSE06 missed the measured gap by 0.3 eV on average, and was up to about 1 eV too narrow in ionic ones.", "Coordinates of k are in the reciprocal axes of the conventional cell."], "caution": "Some of these results are doubtful; see the notes after them.", "values": {"refractive_index_at_long_wavelengths": 3.0, "electronic_permittivity": 8.97, "refractive_index_at_589_nm": 3.6, "refractive_index_at_589_nm_by_polarisation": {"across c": 3.8, "along c": 3.18}, "birefringence_at_long_wavelengths": 0.234, "birefringence_at_589_nm": 0.621, "abbe_number": null, "onset_of_direct_absorption_at_1_per_μm_eV": 1.73, "onset_above_band_gap_eV": 0.57, "onset_of_direct_absorption_at_10_per_μm_eV": 2.3, "direct_absorption_at_589_nm_per_μm": 2.8, "efficiency_of_an_ideal_solar_cell_0.5_μm_thick_by_direct_absorption_percent": 17.2}, "structure": {"cell": {"a": 3.783, "c": 25.007}, "sites": [["Y", "6c", 0, 0, 0.2239], ["Si", "6c", 0, 0, 0.3528], ["O", "6c", 0, 0, 0.1315]], "relaxed_in": "r²SCAN", "starting_structure": "a guess, made by putting other elements into another crystal's structure, and relaxing or resizing it with learned potentials"}, "ground_state": {"method": "r²SCAN", "program": "dft", "energy_above_hull_meV_per_atom": 0, "magnetic_order": "none"}, "notes_on_the_results": {"notes": ["Every transition is moved up by 0.36 eV, which makes the least direct gap 1.55 eV, as in HSE06. The band gap in HSE06 is 1.16 eV, and without phonons nothing is absorbed between the two.", "The transition across r²SCAN's least direct gap, at the zone-boundary point k = (0, 0, 1.5), is weak: its Kane energy 2|p|²/m is 0.73 eV, as a mean over polarisations (0.00 across c and 2.2 along c). The first transition at that point whose mean Kane energy is 1 eV or more lies 0.85 eV higher.", "Some polarisation reaches 1 per μm at 1.58 eV, and at 2.10 eV all of them do, a spread of 0.51 eV. By axis, it is first reached at 2.10 eV across c and 1.58 eV along c.", "Up to 9 eV, the mean ε₂, smoothed, has peaks of 16 at 3.9 eV, 13 at 5.2 eV and 6.2 at 7.0 eV.", "Light of 589 nm lies above the direct gap, so the index there is the real part of a complex one, which we haven't tested and which can change fast with the wavelength. The mean index rises by 0.3263 from 656 to 486 nm, for an Abbe number of 8.0, which doesn't count, since the crystal absorbs at or near those wavelengths.", "Sunlight (AM1.5G) offers 42.2 mA/cm² above the band gap of 1.16 eV, of which a film 500 nm thick on a mirror, with no reflection at its front, absorbs 22.2 by direct transitions. With only the radiative loss of a perfect absorber with that gap, a film's efficiency would be 17.2%. With so indirect a gap a real film also absorbs with a phonon's help, as silicon does, and could be far more efficient.", "The remaining notes are on the crystal's structure and ground state.", "At its size, the gap in r²SCAN is typically 20 to 40% too narrow, by our tests, and can be under half the real one."]}, "run_times": {"this_property": ["HSE06 single point with band energies (6 atoms, 196 k-points, bands at 4 k-points): 15 s on 16 vCPUs (AMD EPYC).", "r²SCAN single point with independent-particle optics, 2 runs (6 atoms, 432 k-points): 6 s (1 k-point for the optics, 19 empty bands) and 3.4 min (32 empty bands) on 4 vCPUs (AMD EPYC).", "Together these used 18 vCPU-minutes."]}}